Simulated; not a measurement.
{"formula": "MgCrB4", "space_group": "P6/mmm", "property": "orbital make-up of the electronic states", "method": {"name": "r²SCAN, with Löwdin's projections of the states", "program": "our DFT code", "known_error": "In our tests on 61 crystals, our DFT code and VASP agreed within 0.05 eV on a centre and 1 point on a share nine times in ten, but another choice of orbitals often changes a share by 10 to 60% of itself, and typically moves a centre by 0.1 eV, or by 0.3 for an early metal's d and 0.7 for a metal's p."}, "notes": ["Our DFT code projects the states on free atoms' orbitals, made orthogonal by Löwdin's method, and our own script averages over energy, so counts and shares are approximate.", "A shell's centre is the mean energy of the middle 80% of its filled states, over all its element's atoms, and its marks are the means around their 10% and 90% points. Its count includes its share of the bonds, so a formally empty shell has one too.", "Energies are from the Fermi level, and states are counted down to −17 eV. A shell may have gaps between its marks, so its centre is a mean and needn't be a level. Weight in a distant band can pull a mark far out, and the centre too.", "Densities of states are of both spins, and are converged to about 5%, except beside narrow peaks and in dips. Those at the Fermi level are averaged over about 0.1 eV, so beside a steep edge they take in its tail.", "The rest of the states lies in shells that aren't named, such as most elements' outer s, or in no orbital, as between the atoms. Most metals' empty p shells aren't projected on, so their neighbours' counts and shares take in part of that weight.", "The remaining notes are on the crystal's structure and ground state.", "r²SCAN puts the magnetic metals Cr, Fe and Co too low in energy beside many of their compounds, so one that has been made can seem unstable, most of all where that element is among its competing phases.", "r²SCAN can give a metal moments that are too large, or that the real one lacks, and can choose the wrong order."], "caution": "The crystal's structure or ground state is in some doubt; see the notes after the results.", "values": {"filled_shells": {"Cr 3d": {"electrons_per_atom": 4.9, "centre_eV": -3.01, "lower_mark_eV": -7.2, "upper_mark_eV": -0.6}, "B 2p": {"electrons_per_atom": 2.7, "centre_eV": -5.05, "lower_mark_eV": -10.0, "upper_mark_eV": -1.8}}, "states_at_the_fermi_level_per_eV_per_atom": 0.28, "mean_states_per_eV_per_atom_in_ranges_from_the_fermi_level": {"−1.5 to 0 eV": 0.23, "−0.3 to 0 eV": 0.33, "0 to 0.3 eV": 0.23, "0 to 1.5 eV": 0.31}, "shares_at_the_fermi_level_percent": {"Cr 3d": 52, "B 2p": 40, "the rest": 8}, "states_at_the_fermi_level_per_eV_per_atom_of_its_element": {"Cr 3d": 0.87, "B 2p": 0.17}}, "structure": {"cell": {"a": 3.007, "c": 6.688}, "sites": [["Mg", "1a", 0, 0, 0], ["Cr", "1b", 0, 0, 0.5], ["B", "4h", "1/3", "2/3", 0.2686]], "relaxed_in": "r²SCAN", "starting_structure": "a calculated one from the Open Quantum Materials Database"}, "ground_state": {"method": "r²SCAN", "program": "our DFT code", "energy_above_hull_meV_per_atom": 16, "magnetic_order": "antiferromagnetic"}, "notes_on_the_results": {"notes": ["Within 1.5 eV of the Fermi level the density of states, per eV and atom and averaged over about 0.1 eV, is highest (0.40) at +0.65 eV. Within 1.5 eV of the Fermi level it is lowest (0.13) at −0.75 eV.", "The remaining notes are on the crystal's structure and ground state.", "The crystal lies 16 meV per atom above another structure of this formula, one from OQMD in space group Pbam.", "In its magnetic order, a distortion strains the crystal by up to 0.6%, which is averaged out in the structure that is given."]}, "run_times": {"this_property": ["Our DFT code, r²SCAN single point with density of states (12 atoms, 12×12×12 k-mesh, 22×22×22 k-mesh for the density of states, spin-polarised): 58 s on 16 vCPUs (AMD EPYC)."]}}